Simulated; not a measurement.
{"molecule": "CrH2", "what": "How chromium dihydride ionises, takes up an electron and breaks into ions, in the gas", "formula": "H2Cr", "about": "Each species is calculated as one molecule in vacuum, in its lowest form found. Molecules are chosen to fill series, and some have never been made.", "series": ["The ions of MH2, in the gas", "The ions of CrX2, in the gas", "Ions by the loss of H from MH2, in the gas", "Ions by the loss of X from CrX2, in the gas"], "method": {"program": "PySCF 2.15.1, with density fitting. Our own code converges most of its orbitals, by direct minimisation, moves the atoms, and does some of its sums in a faster order.", "structures": "Relaxed in ωB97X-D3(BJ) and def2-TZVP (def2-SVP on C and H past 12 atoms), with core potentials beyond Kr, and with diffuse s and p functions for an anion. Differences of its forces gave the harmonic vibrations. Hirshfeld's charges and spins rest on spherical, spin-restricted Hartree–Fock atoms in their ground configurations, with fractional fillings.", "search": "A neutral's shapes, conformers and spins were searched with the learned potential OrbMol-v2, and then with DFT. Each ion was relaxed in its likely spins, first in def2-SVP, from the neutral's structure, from forms that the potential proposed and, with up to 8 atoms, from stretched and bent ones. It's the lowest form that any start reached, even if its bonds changed. Other isomers weren't searched for, and may lie lower.", "energies": "Differences of single points on those structures, with all electrons and scalar relativity (X2C), in x2c-TZVPPall with diffuse s, p and d functions (on H, x2c-TZVPall with a diffuse s). Each electronic state is the lowest found in ωB97X-D3(BJ), and the other methods start from it. Open shells are unrestricted, and so is a singlet where that was found to lower it. The main method is ωB97M-V, whose VV10 term is added after convergence, and B2GP-PLYP is a double hybrid. Each species has the spin that is lowest in ωB97M-V, unless all three other functionals put another lower. PBE0, and r²SCAN more so, tend to spread a hole or an extra electron too widely, which makes such ions too stable. An anion counts only if it holds its electron, in ωB97M-V and at its own structure, since the energy of one that doesn't depends on the basis.", "CCSD(T)": "On BHandHLYP's determinant of the same state, in x2c-QZVPPall with diffuse s to f functions (on H, x2c-TZVPPall with diffuse s and p). The empty orbitals are cut to the natural ones with fillings over about 10⁻⁴, and MP2 adds the rest. The valence is correlated, with the outer core of groups 1 to 12 and the filled d shell of groups 13 and 14. It isn't extrapolated to a complete basis.", "shared_terms": "Every method's value includes the same spin–orbit shift, from two-component X2C with Boettger's screening, in a split-valence basis, with 30% exact and 70% non-collinear Slater exchange, whose spin part is scaled where a transition metal's spin would otherwise change. In tests that scaling itself lowered a state by up to 0.14 eV (2% of an ionisation energy), and which states had it isn't recorded. The shift can also miss much of a degenerate level's lowering, which matters most in small radicals of heavy metals. Adiabatic values and thresholds are for 0 K, with the same unscaled zero-point energies. Vertical ones have none. An affinity is positive where the anion lies below the neutral."}, "checks_against_measurements": ["On 24 measured vertical ionisation energies of transition metals' compounds (d⁰ and d¹⁰ halides and oxides, metallocenes and two carbonyls), ωB97M-V is off by a mean of 0.22 eV (2.3%), which passes the limit of 5% that was set beforehand, as do its trends. It had no case like this one, so this counts as unchecked.", "On 23 measured adiabatic ionisation energies of transition metals' compounds (small oxides, carbonyls, Cp compounds and three monofluorides), ωB97M-V is off by a mean of 0.22 eV (2.9%), which passes the limit of 5% that was set beforehand, as do its trends. It had no case like this one, so this counts as unchecked.", "On 36 measured adiabatic electron affinities of transition metals' compounds (mostly oxides and carbonyls, with only two halides), ωB97M-V is off by a mean of 0.20 eV (9.8%), which passes the limit of 12% that was set beforehand, as do its trends. It had no case like this one, so this counts as unchecked.", "On 14 measured vertical detachment energies (two thirds of them of metal halides' closed-shell anions), ωB97M-V is off by a mean of 0.13 eV (2.7%), but that is too few to judge. It gave no value for 1 more. Its mean signed error is -2.0%, and its largest is 0.22 eV. Its differences between related molecules are 17% off, and 5 of the 5 that are clearly not zero have the right sign. The other methods' mean errors are PBE0-D3(BJ) 11.1% on 14, r²SCAN-D4 15.0% on 14, B2GP-PLYP-D3(BJ) 5.4% on 14, CCSD(T) 1.2% on 14.", "On 16 measured thresholds of dissociative ionisation (of halomethanes, three hydrides and three carbonyls), ωB97M-V is off by a mean of 0.25 eV (2.1%), which passes the limit of 3% that was set beforehand, as do its trends. It had no case like this one, so this counts as unchecked.", "Vertical affinities and the other thresholds have no check of their own."], "check_of_the_search": "120 of these molecules, of up to 25 atoms, were drawn at random and calculated again from other starts, with twice the search. Of 63 main-group ones, 59 kept their ionisation energies and adiabatic affinity within 0.05 eV (about 0.5% of an ionisation energy), and in 1 a value changed by over 0.2 eV or only one search found the ion. Of 57 with a transition metal, 54 kept their ionisation energies and adiabatic affinity within 0.05 eV (about 0.5% of an ionisation energy), and in none a value changed by over 0.2 eV or only one search found the ion.", "check_in_a_second_code": "Psi4 1.11 repeated ωB97M-V's single points for 56 small molecules drawn at random, from its own first guess and with no search for the electronic state. Of 99 adiabatic ionisation energies and affinities, 88 agree within 0.02 eV (about 0.2% of an ionisation energy, or 1% of an affinity), and 9 differ by over 0.1 eV. In 8 of those Psi4's total energies are the higher, as they would be if it stopped in a higher state. The median difference is 0.3 meV. ", "doubts": ["Some of these results are doubtful; see the notes after them."], "ionisation": {"vertical_ionisation_energy": {"eV": {"ωB97M-V": 8.74, "PBE0-D3(BJ)": 8.8, "r²SCAN-D4": 8.81, "B2GP-PLYP-D3(BJ)": 8.8, "CCSD(T)": 8.78}, "agreement": "They agree on its sign, and span 0.07 eV (1% of ωB97M-V's).", "of_which_eV": {"spin–orbit": 0.0}}, "adiabatic_ionisation_energy": {"the_ion_is": "rearranged", "eV": {"ωB97M-V": 6.41, "PBE0-D3(BJ)": 6.42, "r²SCAN-D4": 6.7, "B2GP-PLYP-D3(BJ)": 6.14, "CCSD(T)": 6.35}, "agreement": "They agree on its sign, and span 0.56 eV (9% of ωB97M-V's).", "of_which_eV": {"zero-point": 0.09, "spin–orbit": 0.0}}, "the_ion's_relaxation_from_the_neutral's_structure_in_ωB97M-V_eV": -2.43, "the_orbital_that_is_emptied_in_ωB97M-V": {"percent_on": {"Cr 3d": 57, "Cr 4s": 28, "H 1s": 12}, "rms_radius_Å": 1.3, "without_that_electron_it_is_a": "quartet"}, "notes": ["CrH2⁺ has 1 new H–H contact at a bonding distance (0.76 Å).", "A spectrum is unlikely to show the adiabatic value, since that form is so unlike the neutral, and a barrier may lie between them.", "In the search's def2-SVP, the lowest form with the neutral's bonds is a quartet 2.7 eV higher, which may not be a minimum."]}, "attachment": {"vertical_electron_affinity": {"eV": {"ωB97M-V": 0.49, "PBE0-D3(BJ)": 0.54, "r²SCAN-D4": 0.63, "B2GP-PLYP-D3(BJ)": 0.54, "CCSD(T)": 0.54}, "agreement": "They agree on its sign, and span 0.14 eV (29% of ωB97M-V's).", "of_which_eV": {"spin–orbit": 0.0}}, "adiabatic_electron_affinity": {"eV": {"ωB97M-V": 1.29, "PBE0-D3(BJ)": 1.31, "r²SCAN-D4": 1.27, "B2GP-PLYP-D3(BJ)": 1.31, "CCSD(T)": 1.29}, "agreement": "They agree on its sign, and span 0.04 eV (3% of ωB97M-V's).", "of_which_eV": {"zero-point": 0.05, "spin–orbit": 0.0}}, "anion's_vertical_detachment_energy": {"eV": {"ωB97M-V": 1.59, "PBE0-D3(BJ)": 1.78, "r²SCAN-D4": 1.98, "B2GP-PLYP-D3(BJ)": 1.6, "CCSD(T)": 1.6}, "agreement": "They agree on its sign, and span 0.39 eV (25% of ωB97M-V's).", "of_which_eV": {"spin–orbit": 0.0}}, "the_ion's_relaxation_from_the_neutral's_structure_in_ωB97M-V_eV": -0.76, "the_extra_electron's_orbital_in_the_relaxed_anion_in_ωB97M-V": {"percent_on": {"Cr 3d": 60, "Cr 4s": 39}, "rms_radius_Å": 1.6, "without_that_electron_it_is_a": "quintet"}}, "breaking": {"a_threshold_is": "The least energy that an electron has to bring, for two parts at rest in their lowest forms. An ion can appear later than that, since no barrier or rate of breaking is calculated, and attachment happens only at the molecule's resonances, which aren't calculated either. A negative threshold means that the step gives out energy. To break a bond into neutrals or an ion pair, an electron usually has to excite the molecule first, which can take several eV more than the energy given. Only the breaks that are listed were calculated, and another, such as one within a ligand or the loss of H2 or HX, may need less.", "breaks": [{"parts": [{"species": "CrH", "name": "chromium monohydride", "spins": {"CrH": "sextet", "CrH⁺": "quintet", "CrH⁻": "quintet"}, "in_ωB97M-V_eV": {"adiabatic ionisation energy": 7.52, "adiabatic electron affinity": 0.46}}, {"species": "H", "name": "hydrogen atom", "spins": {"H": "doublet", "H⁺": "singlet", "H⁻": "singlet"}, "in_ωB97M-V_eV": {"adiabatic ionisation energy": 13.45, "adiabatic electron affinity": 0.76}}], "thresholds": [{"bond dissociation energy at 0 K": "CrH2 → CrH + H", "eV": {"ωB97M-V": 2.14, "PBE0-D3(BJ)": 1.95, "r²SCAN-D4": 2.07, "B2GP-PLYP-D3(BJ)": 1.94, "CCSD(T)": 2.14}, "agreement": "They agree on its sign, and span 0.20 eV (9% of ωB97M-V's).", "of_which_eV": {"zero-point": -0.15, "spin–orbit": 0.0}}, {"dissociative ionisation": "e⁻ + CrH2 → CrH⁺ + H + 2 e⁻", "eV": {"ωB97M-V": 9.67, "PBE0-D3(BJ)": 9.7, "r²SCAN-D4": 9.99, "B2GP-PLYP-D3(BJ)": 9.54, "CCSD(T)": 9.72}, "agreement": "They agree on its sign, and span 0.45 eV (5% of ωB97M-V's).", "of_which_eV": {"zero-point": -0.14, "spin–orbit": 0.0}, "dissociation_energy_of_CrH2⁺_into_these_in_ωB97M-V_eV": 3.26}, {"dissociative ionisation": "e⁻ + CrH2 → CrH + H⁺ + 2 e⁻", "eV": {"ωB97M-V": 15.59, "PBE0-D3(BJ)": 15.59, "r²SCAN-D4": 15.67, "B2GP-PLYP-D3(BJ)": 15.52, "CCSD(T)": 15.74}, "agreement": "They agree on its sign, and span 0.22 eV (1% of ωB97M-V's).", "of_which_eV": {"zero-point": -0.15, "spin–orbit": 0.0}, "dissociation_energy_of_CrH2⁺_into_these_in_ωB97M-V_eV": 9.19}, {"dissociative attachment": "e⁻ + CrH2 → CrH⁻ + H", "eV": {"ωB97M-V": 1.69, "PBE0-D3(BJ)": 1.59, "r²SCAN-D4": 1.7, "B2GP-PLYP-D3(BJ)": 1.57, "CCSD(T)": 1.65}, "agreement": "They agree on its sign, and span 0.13 eV (8% of ωB97M-V's).", "of_which_eV": {"zero-point": -0.16, "spin–orbit": 0.0}, "dissociation_energy_of_CrH2⁻_into_these_in_ωB97M-V_eV": 2.98}, {"dissociative attachment": "e⁻ + CrH2 → CrH + H⁻", "eV": {"ωB97M-V": 1.38, "PBE0-D3(BJ)": 1.37, "r²SCAN-D4": 1.39, "B2GP-PLYP-D3(BJ)": 1.43, "CCSD(T)": 1.42}, "agreement": "They agree on its sign, and span 0.06 eV (4% of ωB97M-V's).", "of_which_eV": {"zero-point": -0.15, "spin–orbit": 0.0}, "dissociation_energy_of_CrH2⁻_into_these_in_ωB97M-V_eV": 2.67}, {"ion pair": "e⁻ + CrH2 → CrH⁺ + H⁻ + e⁻", "eV": {"ωB97M-V": 8.9, "PBE0-D3(BJ)": 9.12, "r²SCAN-D4": 9.32, "B2GP-PLYP-D3(BJ)": 9.04, "CCSD(T)": 9.0}, "agreement": "They agree on its sign, and span 0.42 eV (5% of ωB97M-V's).", "of_which_eV": {"zero-point": -0.14, "spin–orbit": 0.0}}]}], "notes": ["In ωB97M-V the lowest dissociative ionisation here is e⁻ + CrH2 → CrH⁺ + H + 2 e⁻, at 9.67 eV. It's the lowest in the other methods too.", "In ωB97M-V the lowest dissociative attachment here is e⁻ + CrH2 → CrH + H⁻, at 1.38 eV. It's the lowest in the other methods too."]}, "structures": [{"species": "CrH2", "spin": "quintet", "⟨S²⟩_in_ωB97M-V": 6.08, "spins_relaxed": ["singlet", "triplet", "quintet"], "starts_relaxed": {"by the learned potential": 22, "by DFT": 15}, "in_ωB97X-D3(BJ)": {"parts": [{"part": "Cr", "count": 1, "Hirshfeld_charge_e": 0.41, "Hirshfeld_spin": 4.09}, {"part": "H", "count": 2, "distances_Å": {"Cr–H": 1.65}, "Hirshfeld_charge_e": -0.2, "Hirshfeld_spin": -0.05}], "angles_degrees": {"H–Cr–H": [113]}, "zero_point_energy_eV": 0.249, "harmonic_wavenumbers_cm⁻¹": "612 1681 1721", "atoms_Å": "Cr 0.000 0.000 0.000; H -0.189 -1.631 0.165; H 1.342 0.580 0.766"}}, {"species": "CrH2⁺", "spin": "sextet", "⟨S²⟩_in_ωB97M-V": 8.75, "spins_relaxed": ["doublet", "quartet", "sextet"], "starts_relaxed": {"by the learned potential": 26, "by DFT": 14}, "in_ωB97X-D3(BJ)": {"parts": [{"part": "Cr", "count": 1, "Hirshfeld_charge_e": 0.84, "Hirshfeld_spin": 4.92}, {"part": "H", "count": 2, "distances_Å": {"Cr–H": 2.063}, "Hirshfeld_charge_e": 0.08, "Hirshfeld_spin": 0.04}], "angles_degrees": {"H–Cr–H": [21]}, "zero_point_energy_eV": 0.344, "harmonic_wavenumbers_cm⁻¹": "580 861 4103", "atoms_Å": "Cr 0.000 0.000 0.000; H 1.102 -1.478 0.926; H 1.520 -0.861 1.099"}}, {"species": "CrH2⁻", "spin": "sextet", "⟨S²⟩_in_ωB97M-V": 8.76, "spins_relaxed": ["doublet", "quartet", "sextet"], "starts_relaxed": {"by the learned potential": 40, "by DFT": 10}, "in_ωB97X-D3(BJ)": {"parts": [{"part": "Cr", "count": 1, "Hirshfeld_charge_e": -0.32, "Hirshfeld_spin": 4.92}, {"part": "H", "count": 2, "distances_Å": {"Cr–H": 1.82}, "Hirshfeld_charge_e": -0.34, "Hirshfeld_spin": 0.04}], "angles_degrees": {"H–Cr–H": [180]}, "zero_point_energy_eV": 0.197, "harmonic_wavenumbers_cm⁻¹": "383 383 1150 1254", "atoms_Å": "Cr 0.000 0.000 0.000; H -1.016 -1.453 -0.413; H 1.010 1.455 0.415"}}], "notes_on_the_results": {"doubts": ["The methods disagree on the spin of CrH⁻: the septet is lower in PBE0-D3(BJ) and r²SCAN-D4, by up to 0.05 eV. The relaxed CrH⁻ is taken as the quintet in every method.", "In ωB97M-V, CrH⁻ is a mixture of spins (⟨S²⟩ is 6.61, against 6.00 for a pure quintet), and no energy is corrected for that.", "In ωB97M-V, CrH2⁺ at the neutral's structure is a mixture of spins (⟨S²⟩ is 4.09, against 3.75 for a pure quartet), and no energy is corrected for that."]}, "run_times": ["search over shapes, conformers and spins, with the learned potential OrbMol-v2, 2 runs (2 to 3 atoms): 10 to 15 s each on 4 vCPUs (AMD EPYC).", "ωB97X-D3(BJ) relaxations of a neutral species, with its vibrations, and its single points in four functionals and with spin–orbit coupling, and its ions at that structure, its Hartree–Fock orbitals and its dipole in small fields, in PySCF, 3 runs (1 to 3 atoms): 6 to 162 s each on 4 vCPUs (AMD EPYC, Intel Xeon).", "CCSD(T) in a quadruple-zeta basis, in PySCF, 9 runs (1 to 3 atoms): 4 to 52 s each on 4 vCPUs (AMD EPYC, Intel Xeon).", "search over the ions' shapes, conformers and spins, with the learned potential OrbMol-v2 (3 atoms): 24 s on 4 vCPUs (Intel Xeon).", "ωB97X-D3(BJ) relaxations of a cation, with its vibrations, and its single points in four functionals and with spin–orbit coupling, in PySCF, 3 runs (1 to 3 atoms): 4 to 95 s each on 4 vCPUs (AMD EPYC).", "ωB97X-D3(BJ) relaxations of an anion, with its vibrations, and its single points in four functionals and with spin–orbit coupling, in PySCF, 3 runs (1 to 3 atoms): 4 to 131 s each on 4 vCPUs (AMD EPYC)."]}